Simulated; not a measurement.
{"formula": "Sr3Cu2O4Br2", "space_group": "I4/mmm", "property": "refractive index and optical absorption", "method": {"name": "r²SCAN+rVV10 by independent particles, moved to HSE06's gap, without excitons, local fields, phonons or spin–orbit coupling", "program": "dft", "known_error": "We have no test on magnets, and in our tests on 54 other crystals with direct gaps over 1.2 eV, it missed the refractive index measured below the gap by 3% on average."}, "notes": ["The onsets share the error of HSE06's gap. In our tests on nine magnetic oxides of copper, HSE06's gap was always wider than the measured one, by 1.4 eV on average.", "The remaining notes are on the crystal's structure and ground state.", "Without a U, the gap in r²SCAN+rVV10 of a compound with moments on an open d shell can be several times too narrow.", "r²SCAN+rVV10 can choose the wrong magnetic order, or give one to a crystal that really has none."], "caution": "Some of these results are doubtful; see the notes after them.", "structure": {"cell": {"a": 3.939, "c": 24.21}, "sites": [["Sr", "2a", 0, 0, 0], ["Sr", "4e", 0, 0, 0.1391], ["Cu", "4e", 0, 0, 0.4303], ["O", "8g", 0, 0.5, 0.0708], ["Br", "4e", 0, 0, 0.3026]], "relaxed_in": "r²SCAN+rVV10", "starting_structure": "a calculated one, made by putting other elements into a structure from the Materials Project or the Crystallography Open Database and relaxing it with the learned potential PET-OMat"}, "values": {"refractive_index_at_long_wavelengths": 2.14, "electronic_permittivity": 4.56, "refractive_index_at_589_nm": 2.29, "refractive_index_at_589_nm_by_polarisation": {"across c": 2.45, "along c": 1.91}, "birefringence_at_long_wavelengths": 0.371, "birefringence_at_589_nm": 0.538, "abbe_number": null, "onset_of_direct_absorption_at_1_per_μm_eV": 3.34, "onset_above_band_gap_eV": 0.9, "onset_of_direct_absorption_at_10_per_μm_eV": 3.36, "direct_absorption_at_589_nm_per_μm": 0, "efficiency_of_an_ideal_solar_cell_0.5_μm_thick_by_direct_absorption_percent": 1.4}, "ground_state": {"method": "r²SCAN+rVV10", "program": "dft", "energy_above_hull_meV_per_atom": 0, "magnetic_order": "antiferromagnetic"}, "notes_on_the_results": {"notes": ["Every transition is moved up by 2.16 eV, which makes the least direct gap 3.33 eV, as in HSE06. The band gap in HSE06 is 2.44 eV, and without phonons nothing is absorbed between the two.", "The transition across r²SCAN+rVV10's least direct gap is forbidden or nearly so: its Kane energy 2|p|²/m is under 0.01 eV. The first transition at that point whose mean Kane energy is 1 eV or more lies 2.71 eV higher. But absorption is strong just above that gap, so the transition across the least direct gap doesn't describe the edge.", "The polarisations' onsets lie close together: their spread, from where one reaches 1 per μm to where all do, is 0.07 eV.", "Up to 10 eV, the mean ε₂, smoothed by 0.1 eV, has peaks of 13 at 3.5 eV, 2.0 at 4.4 eV and 2.0 at 6.1 eV.", "The mean index rises by 0.1645 from 656 to 486 nm, for an Abbe number of 7.8, which doesn't count, since with phonons the crystal would absorb some of that light across its indirect gap.", "Sunlight (AM1.5G) offers 6.9 mA/cm² above the band gap of 2.44 eV, of which a film 500 nm thick on a mirror, with no reflection at its front, absorbs 0.7 by direct transitions. With only the radiative loss of a perfect absorber with that gap, a film's efficiency would be 1.4%. With so indirect a gap a real film also absorbs with a phonon's help, as silicon does, and could be far more efficient. That is as uncertain as the absorption near the edge.", "The shift exceeds the gap that it corrects, so the strength of the absorption near the edge is uncertain. Where that absorption is strong, the index is uncertain too, even at long wavelengths. In a magnet one shift for all transitions is crude, and those within an ion's own shell, which colour many such crystals, are missing. Local fields would lower the index and the absorption most for light polarised perpendicular to its layers. In our tests on four layered semiconductors, that index less the one within the layers was 0.2 to 0.6 too high, so a large birefringence may be half the real one, and a small one many times too small or of the wrong sign."]}, "run_times": {"this_property": ["HSE06 single point with band energies (22 atoms, 20 k-points, bands at 5 k-points, spin-polarised): 42 s on 16 vCPUs (AMD EPYC).", "r²SCAN+rVV10 single point with independent-particle optics (22 atoms, 100 k-points, 212 bands, k·p interpolation between the k-points, spin-polarised): 67 s on 16 vCPUs (AMD EPYC).", "r²SCAN+rVV10 single point with independent-particle optics (22 atoms, 100 k-points, 1 k-point for the optics, 60 empty bands, spin-polarised): 50 s on 16 vCPUs (AMD EPYC).", "Together these used 42 vCPU-minutes."]}}